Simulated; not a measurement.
{"formula": "HgBrCl", "space_group": "P2_1/m", "property": "effective masses", "method": {"name": "r²SCAN+rVV10 without spin–orbit coupling or phonons, as the bare bands' conductivity masses, averaged over each edge's carriers at 300 K", "program": "The DFT code and BoltzTraP2 26.3.1", "known_error": "We have no test on crystals of molecules, whose masses depend strongly on the functional, and whose real carriers often hop as small polarons."}, "notes": ["A carrier's mass is the harmonic mean over directions.", "The distance to the next band is the least at one k-point, among the states within 0.1 eV of the edge.", "Spin–orbit coupling on its heavy atoms can change the masses markedly.", "Coordinates of k are in the reciprocal axes of the conventional cell.", "The remaining notes are on the crystal's structure and ground state.", "In a crystal of molecules, the gap in r²SCAN+rVV10 was typically 35 to 45% narrower than by G₀W₀ in our tests."], "values": {"electron_mass_mₑ": 0.4, "electron_masses_by_direction_mₑ": {"at 4° from [101]": 0.23, "at 9° from [10−1]": 0.62, "along b": 0.63}, "electron_density_of_states_mass_mₑ": 0.43, "effective_density_of_conduction_states_at_300_K_per_cm3": 7.2e+18, "conduction_bottom_at": "Γ", "distance_to_the_next_conduction_band_eV": 0.52, "hole_mass_mₑ": 1.9, "hole_masses_by_direction_mₑ": {"at 10° from the normal to the bc plane": 1.2, "along b": 1.9, "at 10° from c": 4.0}, "hole_density_of_states_mass_mₑ": 2.1, "effective_density_of_valence_states_at_300_K_per_cm3": 7.6e+19, "valence_top_at": "zone-boundary point k = (0, 0, 0.5)", "distance_to_the_next_valence_band_eV": 0.23}, "structure": {"cell": {"a": 6.159, "b": 4.412, "c": 6.662, "beta": 99.36}, "sites": [["Hg", "2e", 0.0066, 0.25, 0.2492], ["Br", "2e", 0.2697, 0.25, 0.5745], ["Cl", "2e", 0.7554, 0.25, 0.9369]], "relaxed_in": "r²SCAN+rVV10", "starting_structure": "a calculated one from the Open Quantum Materials Database"}, "ground_state": {"method": "r²SCAN+rVV10", "program": "dft", "energy_above_hull_meV_per_atom": 6, "magnetic_order": "none"}, "run_times": {"this_property": ["r²SCAN+rVV10 single point with band energies (6 atoms, 54 k-points, bands at 91 k-points): 18 s on 4 vCPUs (Intel Xeon).", "r²SCAN+rVV10 single point with band energies, 4 runs (6 atoms, 54 k-points): from 6 s (bands at 258 k-points) to 18 s (bands at 320 k-points) on 16 vCPUs (Intel Xeon), summing to 42 s.", "BoltzTraP2, band interpolation and Boltzmann transport (6 atoms, 4 bands, 608 irreducible k-points): 10 s on 4 vCPUs (AMD EPYC).", "Together these used 13 vCPU-minutes."]}}